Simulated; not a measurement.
{"formula": "Pd15InBi4", "space_group": "P4/mmm", "property": "electric field gradients and quadrupole couplings", "method": {"name": "r²SCAN", "program": "dft", "known_error": "In our tests on 74 crystals, 83 quadrupole couplings of various elements lay typically 10% from the measured ones, and within 25% four times in five, though small ones can be far off."}, "notes": ["Spin–orbit coupling is left out, which can move the gradients at and beside In and Bi. In our tests it moved some heavy elements' by next to nothing, and Bi's in Bi₂Se₃ by over half."], "caution": "Some of these results are doubtful; see the notes after them.", "structure": {"cell": {"a": 4.09, "c": 20.296}, "sites": [["Pd", "1a", 0, 0, 0], ["Pd", "2e", 0, 0.5, 0.5], ["Pd", "2g", 0, 0, 0.1994], ["Pd", "2g", 0, 0, 0.3993], ["Pd", "4i", 0, 0.5, 0.096], ["Pd", "4i", 0, 0.5, 0.2982], ["In", "1c", 0.5, 0.5, 0], ["Bi", "2h", 0.5, 0.5, 0.194], ["Bi", "2h", 0.5, 0.5, 0.3983]], "relaxed_in": "r²SCAN", "starting_structure": "a calculated one from the Alexandria database"}, "values": {"sites": null}, "ground_state": {"method": "r²SCAN", "program": "dft", "energy_above_hull_meV_per_atom": 16, "magnetic_order": "none"}, "notes_on_the_results": {"notes": ["The gradients are for atoms at rest. Vzz is the tensor's principal value of largest size, in 10²¹ V/m², and η its asymmetry. C_Q is the size of eQVzz/h, for ²⁰⁹Bi, which has spin 9/2 and Q = −422 mb (arXiv:2503.19488). A site's number counts its element's sites in the structure's order. None is given as a value, since a gradient at Bi didn't settle.", "At Bi1, Vzz = +3.88 along c and η = 0, so ²⁰⁹Bi has C_Q = 39.6 MHz and its highest NQR line at 6.60 MHz.", "The gradient at Bi2 didn't settle, since its Vzz of about +2.27 changes by 0.83 on a coarser mesh of k-points.", "By Löwdin's projections, Bi1's p orbital along the axis of Vzz holds 0.98 electrons, and the two across it 1.01 each on average. These counts move charge from anions to cations, so they compare only between sites with like neighbours, and to about 0.03 electron. In our tests an imbalance of under 0.2 electron followed the gradient poorly.", "Vzz at other sites: Pd1 −4.86, Pd2 −8.13, Pd3 −8.22, Pd4 −7.71, Pd5 −7.26, Pd6 −7.99, In +0.13. Vzz at In is unsure, since it changes much with the k-points.", "At another element's site that isn't called unsure, a coarser mesh of k-points may change the gradient by up to a quarter, or by 0.04 × 10²¹ V/m² where it is small."]}, "run_times": {"this_property": ["r²SCAN single point with electric field gradients, 2 runs (20 atoms, 800 eV cutoff): 1.7 min (576 k-points) and 1.8 min (288 k-points) on 16 vCPUs (Intel Xeon).", "r²SCAN single point (20 atoms, 676 k-points): 64 s on 16 vCPUs (Intel Xeon).", "Together these used 73 vCPU-minutes."]}}